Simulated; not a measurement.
{"formula": "Ba2AgSbO6", "space_group": "I4/m", "property": "band gap under pressure", "method": {"name": "r²SCAN, from cells of slightly less and more volume with the shape and atoms relaxed, at 0 K", "program": "dft", "known_error": "In our tests of r²SCAN on nine mostly stiff crystals without moments, the gap's dE/d ln V was on average 1.0 eV from the measured one and its dE/dP 7 meV per GPa, though a soft crystal's error per GPa can be many times that."}, "notes": ["The slopes leave out spin–orbit coupling, which can change them.", "The remaining notes are on the crystal's structure and ground state.", "In our tests on oxides and fluorides of Cu or Ag that is beyond divalent, the gap in r²SCAN was typically 45 to 65% narrower than HSE06's, which may itself be too wide."], "caution": "Some of these results are doubtful; see the notes after them.", "structure": {"cell": {"a": 5.629, "c": 9.213}, "sites": [["Ag", "2a", 0, 0, 0], ["Ba", "4d", 0, 0.5, 0.25], ["Sb", "2b", 0, 0, 0.5], ["O", "4e", 0, 0, 0.2896], ["O", "8h", 0.201, 0.2992, 0]], "relaxed_in": "r²SCAN", "starting_structure": "a calculated one from the Alexandria database"}, "values": {"gap_slope_with_pressure_meV_per_GPa": null, "gap_slope_with_log_volume_eV": null, "least_direct_gap_slope_with_log_volume_eV": -1.09, "hydrostatic_bulk_modulus_GPa": 108}, "ground_state": {"method": "r²SCAN", "program": "dft", "energy_above_hull_meV_per_atom": 28, "band_gap_eV": 1.0, "band_gap_with_spin_orbit_eV": 0.97, "magnetic_order": "none"}, "notes_on_the_results": {"notes": ["With 2% less and more volume (steps of 0.02 in ln V), and the shape and atoms relaxed, the pressure changes by +2.27 and −2.05 GPa, which is a bulk modulus of 108 GPa. Each 1% of volume changes a by 0.19% and c by 0.61%.", "The r²SCAN gap changes by +8 meV when squeezed and by −18 meV when stretched. Those make no single slope, as the top of the valence bands moves to another k-point when squeezed. The squeezed side alone gives a dE/d ln V of −0.39 eV and the stretched side −0.90, and neither counts as a result.", "The least direct gap changes by +22 meV when squeezed and by −22 meV when stretched, so its dE/d ln V is −1.09 eV and its dE/dP is 10.1 meV per GPa."]}, "run_times": {"this_property": ["r²SCAN relaxation in a fixed cell, 5 runs (10 atoms, 245 k-points): from 7 s (1 step) to 12 s (3 steps) on 16 vCPUs (AMD EPYC), summing to 49 s.", "r²SCAN single point with band energies, 3 runs (10 atoms, 4×4×4 k-mesh, bands at 48 k-points): 22 s each on 4 vCPUs (AMD EPYC), summing to 66 s.", "Together these used 17 vCPU-minutes."]}}